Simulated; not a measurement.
{"property": "adsorption energy", "adsorbate": "N2O", "adsorbate_name": "nitrous oxide", "adsorbate_formula": "N2O", "surface": "bare θ-TaN(0001), ending in Ta", "series": ["Adsorption of oxidants on bare θ-TaN(0001), ending in Ta, changing the oxidant"], "definition": "The energy of the slab with one adsorbate, less those of the relaxed clean slab and the free adsorbate, so that a negative one means binding. It has no zero-point, thermal or spin–orbit term.", "method": "Plane-wave PAW DFT, with a dipole correction and Gaussian smearing of 0.2 eV, extrapolated to none. r²SCAN+rVV10 relaxed the slabs at a cutoff of 570 eV with a shifted 2×2 mesh, and their energies are single points with a shifted 3×3 mesh. rev-vdW-DF2 and vdW-DF2 each relaxed the lowest structure and its references again, with no search of its own (so a looser form may be lower in it) and with the slab scaled to its own lattice, at 510 eV (570 for vdW-DF2). The free adsorbate is in a box, at Γ with 0.01 eV of smearing. The DFT code's cutoffs are the middle of a smooth edge, and its single points have its search for lower electronic states. The slab's runs have no spin.", "slab": "The slab was cut from the bulk crystal, with 7 atomic layers, and Ta outermost on both sides. The lowest 3 are held at the bulk's places. Its cell has 48 Ta and 36 N, and one adsorbate on one side, which is 1.12 per nm².", "search": "The learned potential PET-MAD with D3 and another learned potential proposed poses from 208 starts and 24 further moves. DFT took a few steps in 10 trials, and went on to relax 3. The search was for the whole molecule, and didn't look for its reactions, whose products may lie much lower. Starts were put in contact, so a barrier may lie between the gas and a structure here.", "known_errors": "Against 5 measured energies of small molecules on RuO₂, IrO₂ and TiN, r²SCAN+rVV10 failed our check. It missed them by 0.47 eV on average (41% of their mean), mostly binding too strongly. The other methods' errors in the energies were 31% in rev-vdW-DF2, 17% in vdW-DF2 and 36% in RPBE. Against the RPA on its own structures, on Cu, Ru, Mo and TiN, r²SCAN+rVV10 bound molecules more strongly by 0.42 eV on average (44%, in 38 cases), and atoms and radicals by 0.45 eV (12%, in 17). rev-vdW-DF2 did so by 21% and 13%. In 70 random cases, two searches that were at least as thorough as this one differed by over 0.05 eV in five (by up to 1.2 eV, or about 50%), and in a sixth only one of them found a minimum with the molecule whole. So a lower structure is missed in a few per cent or more. In 25 cases, 1.3 to 2 times the area moved the energy by 0.02 eV on average (1%), and 0.19 at most. On ten metallic faces two more held layers moved CO's and O's energies by 0.06 eV on average (2%), and by 0.13 at most.", "notes": ["θ-TaN has the structure of WC, and isn't the usual hexagonal phase, ε. Barrier films are mostly cubic or amorphous.", "The energies here count from a higher, metastable form."], "adsorption_energy_eV": {"r²SCAN+rVV10": -3.83, "rev-vdW-DF2": -3.43, "vdW-DF2": -2.86}, "agreement": "The 3 functionals agree on the sign. They span 0.97 eV, or 25% of r²SCAN+rVV10's value.", "lower_product_from_another_start": {"about": "So in r²SCAN+rVV10 the whole adsorbate is at best metastable. The barrier to this wasn't calculated and may be high, and other products may lie lower.", "binding": "It is split into N2 (bonded to the surface's Ta) and O (bonded to the surface's Ta). Within the adsorbate 1 N–O bond opened.", "energy_from_the_same_zero_eV": {"r²SCAN+rVV10": -9.17, "rev-vdW-DF2": -8.44, "vdW-DF2": -7.86}}, "log10_of_the_desorption_rate_per_s": {"about": "Only an estimate, which takes the binding energy for the barrier. Its prefactor of 1e16 per second is assumed, and could be off by two or three powers of ten. Each 0.1 eV of error in the energy is about another, and r²SCAN+rVV10 mostly binds too strongly, so the true rate is probably higher, and may lie outside the range. A reaction may come first.", "150 °C": {"r²SCAN+rVV10": -30, "range_over_the_functionals": [-30, -18]}, "300 °C": {"r²SCAN+rVV10": -18, "range_over_the_functionals": [-18, -9]}}, "in_r²SCAN+rVV10": {"geometry": {"about": "A bond here is a distance within 0.4 Å of the sum of two covalent radii, or 0.3 Å with H.", "binding": "2 of its N are each bonded to 3 Ta of the surface; its O is bonded to 1 Ta of the surface.", "bonds_to_the_surface": {"adsorbate N (which had bonds to 1 N and 1 O) to surface Ta (which had 3 N among its neighbours)": {"ang": [2.1, 2.1, 2.27], "bond_index_ICOBI": [0.48, 0.48, 0.23]}, "adsorbate N (which had bonds to 1 N) to surface Ta (which had 3 N among its neighbours)": {"ang": [2.12, 2.32, 2.32], "bond_index_ICOBI": [0.73, 0.33, 0.32]}, "adsorbate O (which had bonds to 1 N) to surface Ta (which had 3 N among its neighbours)": {"ang": [2.14], "bond_index_ICOBI": [0.55]}}, "height_of_its_lowest_N_over_the_outermost_Ta_ang": 1.24, "its_most_changed_bonds_free_and_adsorbed_ang": {"N–N": [[1.126, 1.385]], "N–O": [[1.179, 1.388]]}, "angles_free_and_adsorbed_deg": {"at its bonded N": [[180.0], [133.0]]}, "largest_move_in_the_slab_but_for_H_ang": {"Ta": 0.14}, "shortest_distance_to_its_periodic_images_ang": 7.7}, "parts_of_the_energy_eV": {"straining_the_slab": 0.46, "straining_the_adsorbate": 4.1, "joining_the_two_in_those_shapes": -8.39}, "rVV10's_term_within_the_whole_eV": -0.29, "bader_charges_e": {"net_on_the_adsorbate's_atoms": -1.99, "at_its_closest_bonds_before_and_after": {"adsorbate O (which had bonds to 1 N)": [-0.36, -0.64], "adsorbate N (which had bonds to 1 N and 1 O)": [0.17, -0.47], "adsorbate N (which had bonds to 1 N)": [0.19, -0.87], "surface Ta (which had 3 N among its neighbours)": [0.79, 1.24]}}, "dipole_of_the_free_adsorbate_debye": 0.12, "work_function_clean_and_covered_eV": [5.23, 5.3], "d_band_centre_of_the_clean_site_from_the_fermi_level_eV": {"Ta": 1.42}, "vibrations": {"about": "Harmonic and unscaled. The slab is fixed. Modes against the surface are rough, and those under 100 cm⁻¹ aren't listed.", "free_per_cm": [2343, 1338, 617, 616], "adsorbed_per_cm": [1018, 883, 569, 502, 416, 338, 316, 242, 131], "change_of_zero_point_energy_on_adsorption_eV": -0.03}, "other_relaxed_structures": [{"binding": "1 of its N is bonded to 3 Ta of the surface; its O is bonded to 1 Ta of the surface.", "closest_bonds": ["adsorbate N (which had bonds to 1 N) to surface Ta (which had 3 N among its neighbours), 2.08 Å", "adsorbate N (which had bonds to 1 N) to surface Ta (which had 3 N among its neighbours), 2.09 Å"], "energy_from_the_same_zero_eV": -3.21}], "structure": {"about": "In Å, from the slab's nearest atom, with z along the outward normal.", "cell_ang": [[10.15, 0.0, 0.0], [-5.075, 8.79, 0.0], [0.0, 0.0, 26.0]], "adsorbate": ["N 1.75 0.08 1.52", "N 1.06 1.26 1.29", "O 0.51 2.22 2.13"], "nearest_atoms_of_the_slab": ["Ta 0.00 0.00 0.00", "Ta 2.69 1.55 0.00", "Ta 2.55 -1.30 0.13", "Ta 0.07 2.99 0.18", "N 0.90 1.54 -1.41", "N 3.45 0.06 -1.42", "N 0.91 -1.40 -1.42", "Ta 2.61 4.46 0.04", "Ta -2.48 1.53 0.04", "Ta 5.20 0.06 0.03", "Ta 0.04 -2.92 0.03"]}}, "as_the_other_functionals_relaxed_it": {"rev-vdW-DF2": {"lattice_longer_by_percent": 0.3, "bond_from_its_N_to_Ta_ang": 2.1}, "vdW-DF2": {"lattice_longer_by_percent": 2.7, "bond_from_its_N_to_Ta_ang": 2.12}}, "orbital_levels_from_the_vacuum_eV": {"about": "An empty level within 1.2 eV of the vacuum is left out.", "r²SCAN+rVV10": {"free_adsorbate": {"highest_filled": -8.64, "lowest_empty": -1.22}}}, "runs_below": "They are those on the slab with its adsorbate, and any that ran out of memory. The references' had like inputs, and are left out with their warnings. The first steps were stopped after six on purpose, which the DFT code can call a failure.", "run_times": ["relaxations with a learned potential, and not DFT (87 atoms): 23 s on one shared H100.", "search for poses with the learned potential PET-MAD-S 1.6.0 and D3 (87 atoms): 752 s on 16 vCPUs (AMD EPYC).", "r²SCAN+rVV10 first steps from several poses in the DFT code, 3 runs (87 atoms): 526 to 1,832 s each on 8 vCPUs (AMD EPYC, Intel Xeon).", "r²SCAN+rVV10 relaxation (87 atoms): 564 s on 8 vCPUs (Intel Xeon).", "r²SCAN+rVV10 forces at displaced structures, for vibrations, in the DFT code (87 atoms): 2,803 s on 8 vCPUs (Intel Xeon).", "run in the DFT code that needed more memory, 2 runs: 405 to 1,083 s each on 8 vCPUs (AMD EPYC, Intel Xeon).", "r²SCAN+rVV10 single point (87 atoms): 964 s on 16 vCPUs (AMD EPYC).", "r²SCAN+rVV10 single point, 2 runs (87 atoms): 720 to 721 s each on 8 vCPUs (Intel Xeon).", "rev-vdW-DF2 relaxation, 2 runs (87 atoms): 302 to 305 s each on 8 vCPUs (Intel Xeon).", "rev-vdW-DF2 single point, 2 runs (87 atoms): 145 to 390 s each on 8 vCPUs (Intel Xeon).", "vdW-DF2 relaxation, 2 runs (87 atoms): 335 to 336 s each on 8 vCPUs (Intel Xeon).", "vdW-DF2 single point, 2 runs (87 atoms): 124 to 236 s each on 8 vCPUs (AMD EPYC, Intel Xeon)."]}